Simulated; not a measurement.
{"formula": "Na3BP2", "space_group": "P2_1/c", "property": "point defect", "of": {"defect": "P on B's site"}, "method": {"name": "r²SCAN supercell at one k-point, searched from several starting structures in PBEsol, corrected for its size, and set against HSE06's band edges", "program": "VASP 6.6.1, with our DFT code for the band edges and the permittivity, and pydefect 0.10.1 for the correction"}, "notes": ["Charges from +2 to −2 were calculated, in a supercell of 72 atoms whose images lie 11.6 Å apart. There, at one mean-value k-point, away from Γ, VASP relaxed 17 defect structures with PBEsol, and then, with r²SCAN, the best at each charge that the defect held. A relaxation stops, often at its first step in the second functional, once it is predicted to gain under 4 meV more in the first or 8 meV in the second, and that gain is counted. One that runs out of steps may have up to 50 meV left. The size correction (after Kumagai and Oba) uses a static permittivity of 7.0 to 12.3 by axis.", "Only the nearest neighbours are listed, so longer bonds may be left out.", "The remaining notes are on the crystal's structure and ground state.", "The gap in r²SCAN is typically 20 to 30% too narrow, by our tests."], "caution": "Some of these results are doubtful; see the notes after them.", "structure": {"cell": {"a": 6.97, "b": 9.227, "c": 9.112, "beta": 110.91}, "sites": [["Na", "4e", 0.2226, 0.0258, 0.3898], ["Na", "4e", 0.2417, 0.0676, 0.9761], ["Na", "4e", 0.2628, 0.7144, 0.1823], ["B", "4e", 0.226, 0.1715, 0.6821], ["P", "4e", 0.002, 0.7241, 0.3644], ["P", "4e", 0.4475, 0.0605, 0.732]], "relaxed_in": "r²SCAN", "starting_structure": "a measured one from the Crystallography Open Database"}, "values": {"stable_charges": null, "transition_levels": null, "formation_energy_with_fermi_level_at_valence_band_top_eV": null, "formation_energy_with_fermi_level_in_mid_gap_eV": null}, "ground_state": {"method": "r²SCAN", "program": "our DFT code", "energy_above_hull_meV_per_atom": 6, "magnetic_order": "none"}, "notes_on_the_results": {"notes": ["The band edges are HSE06's, by our DFT code, 2.6 eV apart. Aligned by the mean electrostatic potential, HSE06's valence-band top lies 0.24 eV below r²SCAN's, and its conduction-band bottom 0.06 eV above r²SCAN's, whose gap is 2.31 eV with the supercell's settings. Unless it is said below, a deep level stays put while those edges move, so its depth changes by that edge's shift.", "The defect's levels aren't settled, since at a charge of +2 the whole cell rearranged. Started from the same rearrangement, the perfect supercell gains nothing that matters in PBEsol, so the rearrangement is the defect's own, and reaches too far for this cell.", "The study goes on without counting those runs of the defect, so none of the numbers below is settled. As the Fermi level rises through the gap, the defect's charge goes from +1 to 0, then −1, then −2. (+1/0) lies 0.24 eV above the valence-band top and 2.37 eV below the conduction-band bottom. (0/−1) lies 1.53 eV above the valence-band top and 1.07 eV below the conduction-band bottom. (−1/−2) lies 2.44 eV above the valence-band top and 0.16 eV below the conduction-band bottom.", "At a charge of +1, with one unpaired electron and 86% of the atoms' spin on three P, it has 2 P at 2.02 Å, where B had 2 P at 1.77 Å, and lies 0.5 Å off the site. At a charge of 0, it has 2 P at 2.08 Å, where B had 2 P at 1.77 Å, and lies 0.7 Å off the site. At a charge of −1, with one unpaired electron and 87% of the atoms' spin on three P, it has 2 P at 2.14 Å, where B had 2 P at 1.77 Å, and lies 0.8 Å off the site. At a charge of −2, it has 2 P at 2.21 Å and 1 Na at 2.68 Å, where B had 2 P at 1.77 Å, and lies 0.9 Å off the site.", "Formation energy, not settled: 0.95 eV with the Fermi level in mid-gap (0.71 eV at the valence-band top and −0.29 eV at the conduction-band bottom), under the conditions of growth that favour the defect most, with chemical potentials, counted from the elements at 0 K, of −0.64 eV for P and −0.33 eV for B, in equilibrium with solid BP from the Materials Project, solid Na₃P from the Materials Project and solid Na₅P₄ (structure by analogy). Under the conditions that favour it least, it costs 0.13 eV more. Where the energy is below zero, the defect would form until it had moved the Fermi level. These energies put the crystal 6 meV per atom above its competing phases of other formulas, which is within the functional's error, so it is taken as level with them, which narrows the chemical potentials' range or fixes them.", "At a charge of −1 the defect can capture a hole from the valence-band top, which frees 1.53 eV. Its luminescence isn't settled, since its levels aren't, so these numbers are only for information. The atoms then move, by 6.1 amu^½ Å in mass-weighted distance, and give 0.58 eV to phonons, so the emission peaks at 0.95 eV. Of that relaxation, 0.21 eV is the correction for the cell's size, mostly for the ions' polarisation beyond it. The motion and its forces are only those within the cell. By the forces that set off that motion, the phonons' mean energy is 33 meV, and so the Huang–Rhys factor is 17. That makes the band 0.33 eV wide at half its height in the cold, and 0.43 eV at 300 K. The two states' parabolas cross 0.39 eV up, which is the classical barrier to capture without light. Any error in HSE06's gap passes into these energies.", "At a charge of +2 at least one starting structure didn't settle, or rearranged the whole cell, and is left out. That near the conduction-band bottom, and at so high a charge, (−1/−2) may not lie in the gap at all, given the error of the correction for the cell's size.", "These further numbers aren't settled. Another state at a charge of +2 isn't counted, since the whole cell rearranged. If it is counted, then by r²SCAN's own states, at +2, +1, 0, −1 and −2, (+2/+1) lies 0.10 eV above the valence-band top.", "The remaining notes are on the crystal's structure and ground state.", "An estimate puts this formula's other structure higher. It rests on a stored DFT result in our DFT code's r²SCAN+rVV10, shifted by a fit to the scale of our DFT code's r²SCAN. Only the shift depends on a structure that a learned potential relaxed."], "on_the_method": {"known_error": "This sort of defect wasn't checked systematically, but donors' levels deeper than 0.1 eV were 0.4 eV from measured ones on average, and anion vacancies' 0.6 eV; formation energies were 0.5 eV off for Schottky and Frenkel pairs, nearly all in halides, and a like calculation of neutral oxygen vacancies was 0.8 eV off."}}, "run_times": {"this_property": ["Our DFT code, r²SCAN single point (24 atoms, 20 k-points): 23 s on 4 vCPUs (AMD EPYC 7R43).", "Our DFT code, HSE06 single point with band energies (24 atoms, 20 k-points, bands at 4 k-points): 3.0 min on 32 vCPUs (Intel Xeon).", "Our DFT code, r²SCAN single point with band energies (24 atoms, 40 k-points, bands at 4 k-points): 9 s on 16 vCPUs (AMD EPYC).", "Our DFT code, r²SCAN DFPT Γ-point phonons, permittivity and Born charges with their ground state (24 atoms, 24 k-points, further k-points of its own for the field's response): 60 s on 16 vCPUs (AMD EPYC).", "pydefect, finite-size charge corrections, 19 runs: 2 to 3 s each on 4 vCPUs (AMD EPYC), summing to 40 s.", "Its runs, timed or not, include those on the perfect crystal, and any on an element, but not those behind its hull of competing phases."]}}